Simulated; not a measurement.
{"formula": "Cu2MgO4", "space_group": "I4_1/a", "property": "spin–orbit splittings at the band edges", "method": {"name": "r²SCAN with spin–orbit coupling", "program": "dft", "known_error": "In our tests on 11 semiconductors with no atom heavier than tellurium, r²SCAN's split-off energies were typically 5% under the measured ones (in Carrier and Wei, arXiv:cond-mat/0403409), while its gaps are usually too narrow, and its spin splittings have had only one test against measurement (Sakano et al., arXiv:1205.3005)."}, "notes": ["The bands, and so the gap, were made self-consistent with spin–orbit coupling, with no atom moved.", "The crystal has an inversion, which with time reversal keeps every level twofold, so no band's spins are split.", "Coordinates of k are in the reciprocal axes of the conventional cell.", "The remaining notes are on the crystal's structure and ground state.", "In our tests on oxides and fluorides of Cu or Ag that is beyond divalent, the gap in r²SCAN was typically 45 to 65% narrower than HSE06's, which may itself be too wide."], "values": {"r²SCAN_gap_without_the_coupling_eV": 0.92, "r²SCAN_gap_with_the_coupling_eV": 0.92, "valence_top_at": "near k = (0.17, 0.5, 0)", "conduction_bottom_at": "Γ", "valence_spin_splitting_meV": 0, "valence_spin_splitting_coefficient_α_eV_Å": 0, "conduction_spin_splitting_meV": 0, "conduction_spin_splitting_coefficient_α_eV_Å": 0}, "structure": {"origin_choice": 2, "cell": {"a": 5.368, "c": 9.313}, "sites": [["Cu", "8c", 0, 0, 0], ["Mg", "4b", 0, 0.25, 0.625], ["O", "16f", 0.1569, 0.0468, 0.8272]], "relaxed_in": "r²SCAN", "starting_structure": "a calculated one from the Alexandria database"}, "ground_state": {"method": "r²SCAN", "program": "dft", "energy_above_hull_meV_per_atom": 12, "magnetic_order": "none"}, "notes_on_the_results": {"notes": ["Without the coupling, neither edge is a threefold level that lies clear of the other bands, so no split-off energy is given."]}, "run_times": {"this_property": ["r²SCAN+SOC single point with band energies (14 atoms, 5×5×5 k-mesh, with a search for the band edges over many further k-points): 9 s on 16 vCPUs (AMD EPYC)."]}}